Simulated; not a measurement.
{"formula": "HfTa5Nb4", "space_group": "P4/mmm", "property": "orbital make-up of the electronic states", "method": {"name": "r²SCAN, with Löwdin's projections of the states", "program": "our DFT code", "known_error": "In our tests on 61 crystals, our DFT code and VASP agreed within 0.05 eV on a centre and 1 point on a share nine times in ten, but another choice of orbitals often changes a share by 10 to 60% of itself, and typically moves a centre by 0.1 eV, or by 0.3 for an early metal's d and 0.7 for a metal's p."}, "notes": ["Our DFT code projects the states on free atoms' orbitals, made orthogonal by Löwdin's method, and our own script averages over energy, so counts and shares are approximate.", "A shell's centre is the mean energy of the middle 80% of its filled states, over all its element's atoms, and its marks are the means around their 10% and 90% points. Its count includes its share of the bonds, so a formally empty shell has one too.", "Energies are from the Fermi level, and states are counted down to −17 eV. A shell may have gaps between its marks, so its centre is a mean and needn't be a level. Weight in a distant band can pull a mark far out, and the centre too.", "Densities of states are of both spins, and are converged to about 5%, except beside narrow peaks and in dips. Those at the Fermi level are averaged over about 0.1 eV, so beside a steep edge they take in its tail.", "The rest of the states lies in shells that aren't named, such as most elements' outer s, or in no orbital, as between the atoms. Most metals' empty p shells aren't projected on, so their neighbours' counts and shares take in part of that weight.", "These states are calculated without spin–orbit coupling, which would split Hf 5d and Ta 5d."], "structure": {"cell": {"a": 3.316, "c": 16.783}, "sites": [["Hf", "1a", 0, 0, 0], ["Ta", "1d", 0.5, 0.5, 0.5], ["Ta", "2h", 0.5, 0.5, 0.1126], ["Ta", "2h", 0.5, 0.5, 0.303], ["Nb", "2g", 0, 0, 0.2049], ["Nb", "2g", 0, 0, 0.4022]], "relaxed_in": "r²SCAN", "starting_structure": "a calculated one from the Alexandria database"}, "values": {"filled_shells": {"Hf 5d": {"electrons_per_atom": 3.0, "centre_eV": -1.56, "lower_mark_eV": -3.6, "upper_mark_eV": -0.2}, "Ta 5d": {"electrons_per_atom": 4.0, "centre_eV": -1.63, "lower_mark_eV": -3.5, "upper_mark_eV": -0.3}, "Nb 4d": {"electrons_per_atom": 4.3, "centre_eV": -1.72, "lower_mark_eV": -3.6, "upper_mark_eV": -0.3}}, "states_at_the_fermi_level_per_eV_per_atom": 1.32, "mean_states_per_eV_per_atom_in_ranges_from_the_fermi_level": {"−1.5 to 0 eV": 1.5, "−0.3 to 0 eV": 1.57, "0 to 0.3 eV": 1.22, "0 to 1.5 eV": 0.67}, "shares_at_the_fermi_level_percent": {"Ta 5d": 43, "Nb 4d": 33, "Hf 5d": 9, "the rest": 15}, "states_at_the_fermi_level_per_eV_per_atom_of_its_element": {"Hf 5d": 1.18, "Ta 5d": 1.13, "Nb 4d": 1.11}}, "ground_state": {"method": "r²SCAN", "program": "our DFT code", "energy_above_hull_meV_per_atom": 42, "magnetic_order": "none"}, "notes_on_the_results": {"notes": ["Within 1.5 eV of the Fermi level the density of states, per eV and atom and averaged over about 0.1 eV, is highest (1.92) at the lower end of that range. Within 1.5 eV of the Fermi level it is lowest (0.23) at +1.45 eV."]}, "run_times": {"this_property": ["Our DFT code, r²SCAN single point with density of states (10 atoms, 363 k-points, 1,600-point k-mesh for the density of states): 22 s on 16 vCPUs (AMD EPYC)."]}}